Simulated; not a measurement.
{"subject": "Segregation of O to the coincidence interface of Ru(0001) with O-terminated α-quartz SiO2(0001)", "series": ["Guests at the coincidence interface of Ru(0001) with O-terminated α-quartz SiO2(0001), in which the guest changes", "O at the interfaces of Ru (hcp), in which the other material or the faces that meet changes"], "method": "Plane-wave PAW r²SCAN, at a cutoff of 540 eV, with no spin–orbit coupling, zero-point energy or entropy. The periodic cell has 159 sites and one guest for every 0.82 nm² of the interface, 9.8 Å from its images. Its size is fixed, and its second interface, whose atoms are held, is 14.3 Å away across the Ru. The learned potential PET-MAD proposed forms at the interface from 100 starts. r²SCAN relaxed 7 of those forms, mostly the likeliest to be lowest. The perfect crystal, in a cell of 96 sites, was searched likewise. The starts had the guest both on sites and in holes, and an atom that it replaces goes to the perfect crystal. A guest beside a vacancy wasn't tried, and a large one may lie lower there. Nor was it tried on the sites of the SiO2 or inside that, where it may lie lower. Relaxations ran to 0.015 eV/Å, looser than the program's default, on 6 k-points with a Gaussian smearing of 0.25 eV. Each energy is a single point on 31 k-points, at a smearing of 0.15 eV, with a search for lower electronic states, extrapolated to no smearing. In those the program solves a few k-points and interpolates to the rest, which isn't its default, and the search's trials take a coarser mesh. The other cells' meshes are about as dense. The other methods are such single points on r²SCAN's lowest structures, scaled to their own volume of Ru: PBEsol (510 eV, lengths × 0.9954) and RPBE (510 eV, lengths × 1.0116). Neighbours are an element's atoms up to 1.25 times as far as its nearest. A segregation energy is a form's energy less that of the guest's lowest form in the perfect crystal, so a negative one means that the interface binds it. Whether the guest would dissolve or precipitate isn't tested.", "known_errors": "In our tests on 6 cases at interfaces, twice the area moved the lowest segregation energy by 0.04 eV on average (8% of the mean size, and at most 0.11 eV), and the change in the work of separation by 0.07 eV on average (8% of the mean size, and at most 0.18 eV). Harder searches on other potentials found a form over 0.05 eV lower, in the bulk or at the interface, in none of 20 random cases, and on the faces in 4 of 20. None of those tests had a compound wire or SiO2. ", "lab_check": "Too few measurements could be compared to pass or fail our segregation energies at interfaces. Against the only one, a loosely measured enthalpy at Al's interface with Al₂O₃, r²SCAN bound the guest too weakly, by 57% of the measured size.", "clean_interface": {"method": "r²SCAN", "surface_cells_of_wire_and_partner": [13, 4], "angle_between_their_shortest_lattice_vectors_deg": 13.9, "wire_strain_percent": 0, "partner_principal_strains_percent": [-0.9, -0.9], "wire_thickness_A": 14.3, "partner_thickness_A": 11.2, "wire_atoms_in_a_full_layer": 13, "wire_atoms_added_at_the_interface": 0, "wires_outer_layers": [{"atoms": 13, "spacing_from_the_partners_first_layer_A": 1.63}], "pairs_across_the_interface": {"Ru-O": {"shortest_A": 1.97, "within_2.54_A": {"pairs_per_nm2": 19.4, "mean_A": 2.16}}, "Ru-Si": {"shortest_A": 2.73, "within_3.08_A": {"pairs_per_nm2": 4.9, "mean_A": 2.97}}}, "work_of_parting_one_layer_within_the_wire_J_m2": 5.56, "bonds_that_the_partners_bare_face_formed_A": {"O-O": [1.61, 1.61, 1.61, 1.61]}, "found_by": "learned potentials' searches over translations and the number of the wire's atoms, with the lowest forms relaxed in r²SCAN. The orientation and termination were chosen, and the interface was kept sharp."}, "doubts": ["Some of these results are doubtful; see the notes after them."], "in_the_perfect_crystal": [{"form": "interstitial", "r²SCAN": {"nearest_site_of_the_clean_cell_A": 1.49, "guest_to_neighbours_A": {"Ru": [1.87, 1.9, 1.91, 1.91]}, "guest_Voronoi_volume_A3": 9.8, "largest_move_of_the_host_A": 0.38, "guest_Bader_charge_e": -0.98}}, {"form": "in place of Ru", "r²SCAN": {"site_without_the_guest": {"neighbours": "12 Ru at a mean 2.67 Å", "Voronoi_volume_A3": 13.5}, "guest_off_that_site_A": 1.0, "guest_to_neighbours_A": {"Ru": [1.97, 1.97, 1.97]}, "guest_Voronoi_volume_A3": 13.0, "largest_move_of_the_host_A": 0.05, "guest_Bader_charge_e": -0.89, "above_the_lowest_eV": 0.29}}], "at_the_interface": [{"form": "interstitial, 0.3 Å from the plane, towards the SiO2", "such_places_per_nm2": 1.21, "r²SCAN": {"nearest_site_of_the_clean_cell_A": 1.86, "guest_to_neighbours_A": {"Ru": [1.95, 1.96, 1.98], "O": [2.53, 2.83, 2.85, 3.14]}, "guest_Voronoi_volume_A3": 13.5, "largest_move_of_the_host_A": 1.06, "guest_Bader_charge_e": -0.86, "segregation_energy_eV": -3.42}}, {"form": "interstitial, 0.2 Å from the plane, towards the SiO2", "such_places_per_nm2": 1.21, "r²SCAN": {"nearest_site_of_the_clean_cell_A": 1.75, "guest_to_neighbours_A": {"Ru": [1.94, 1.96, 1.97], "O": [2.55, 2.8, 2.82, 2.82, 2.94, 3.16]}, "guest_Voronoi_volume_A3": 11.7, "largest_move_of_the_host_A": 0.72, "guest_Bader_charge_e": -0.87, "segregation_energy_eV": -3.32}}, {"form": "interstitial, 0.2 Å from the plane, towards the SiO2", "such_places_per_nm2": 1.21, "r²SCAN": {"nearest_site_of_the_clean_cell_A": 1.84, "guest_to_neighbours_A": {"Ru": [1.93, 1.97, 2.0], "O": [2.51, 2.7, 2.8, 2.84, 3.1]}, "guest_Voronoi_volume_A3": 12.5, "largest_move_of_the_host_A": 0.39, "guest_Bader_charge_e": -0.88, "segregation_energy_eV": -3.11}}, {"form": "interstitial, 0.2 Å from the plane, towards the SiO2", "such_places_per_nm2": 1.21, "r²SCAN": {"nearest_site_of_the_clean_cell_A": 1.87, "guest_to_neighbours_A": {"Ru": [1.95, 1.96, 1.98]}, "guest_Voronoi_volume_A3": 12.5, "largest_move_of_the_host_A": 0.29, "guest_Bader_charge_e": -0.91, "segregation_energy_eV": -3.0}}, {"form": "interstitial, 0.2 Å from the plane, towards the SiO2", "such_places_per_nm2": 1.21, "r²SCAN": {"nearest_site_of_the_clean_cell_A": 1.77, "guest_to_neighbours_A": {"Ru": [1.91, 1.97, 1.99], "O": [2.44, 2.74, 2.78, 2.86, 2.89]}, "guest_Voronoi_volume_A3": 11.9, "largest_move_of_the_host_A": 0.99, "guest_Bader_charge_e": -0.88, "segregation_energy_eV": -2.43}}, {"form": "in place of Ru, 1.7 Å from the plane", "such_places_per_nm2": 1.21, "r²SCAN": {"site_without_the_guest": {"neighbours": "2 O at a mean 2.10 Å, 9 Ru at a mean 2.71 Å and 1 Si at a mean 2.73 Å", "Voronoi_volume_A3": 12.5}, "guest_off_that_site_A": 0.94, "guest_to_neighbours_A": {"Ru": [1.95, 1.96, 1.97], "O": [2.63, 2.66]}, "guest_Voronoi_volume_A3": 11.6, "largest_move_of_the_host_A": 0.75, "guest_Bader_charge_e": -0.87, "segregation_energy_eV": -2.21}}], "lowest_form": {"segregation_energy_eV": {"r²SCAN": -3.42, "PBEsol": -3.61, "RPBE": -3.3}, "agreement": "The methods agree on the sign. In r²SCAN, PBEsol and RPBE the interface binds the guest. They span 0.31 eV, or 9% of the largest."}, "cohesion": {"method": "The cell is parted between its two materials by 13 Å of vacuum, with a dipole correction, and relaxed. The change in the work of separation is the guest's energy on the faces less that in its lowest form at the interface (Rice and Wang's measure), so a positive one strengthens it and a negative one embrittles it. This is ideal brittle parting, with no plasticity, and it matters only as far as the guest gathers there. r²SCAN relaxed 7 of the potential's forms on the faces. The two materials stay joined at the cell's second interface.", "lab_check": "This sort missed its lab check, of the sign of a guest's effect on adhesion. With the guest in the lowest form that counted on either face, r²SCAN (in some cases r²SCAN+rVV10) had the right sign in 12 of 13 cases where it lowers a measured adhesion, and in 6 of 11 where it raises one (3 of 11 before we found values on oxides' faces unsound, and stopped counting them). With the guest kept on the wire's face those were 9 of 13 and 9 of 11. Most of the measurements are loose, and a bare face can be far more reactive than a real one.", "doubts": ["The bare oxygen-rich face is far more reactive than a real one, and the lowest way of pairing its oxygens wasn't searched for.", "Some of these results are doubtful; see the notes after them."], "with_the_guest_on_the_face_of_the_wire": {"form": "added, 1.2 Å beyond the outermost plane of the face of Ru", "r²SCAN": {"guest_to_neighbours_A": {"Ru": [1.98, 1.98, 1.99]}, "largest_move_of_the_host_A": 0.12, "guest_Bader_charge_e": -0.92, "change_in_work_function_eV": 0.08, "segregation_energy_eV": -4.31}, "change_in_work_of_separation_eV_per_guest": {"r²SCAN": -0.89, "PBEsol": -0.85, "RPBE": -0.96}, "at_this_coverage": {"r²SCAN": {"J_m2": -0.17, "percent_of_the_clean_work": -4.0}}, "agreement": "The methods agree on the sign. In r²SCAN, PBEsol and RPBE it lowers the work of this parting, which may not be the easiest. They span 0.11 eV, or 11% of the largest."}, "with_the_guest_on_the_face_of_the_other_material": "No value is given. That parting may be the easier one.", "notes_on_the_results": {"doubts": ["So its faces are metastable, and the value of a guest that disturbs them is unsure by up to about 3.3 eV."]}}, "structure": {"about": "The lowest form at the interface, relaxed in r²SCAN, in Å, from the guest outwards. The interface is normal to z.", "cell": [[9.465, 2.342, 0.0], [-6.761, 7.026, 0.0], [0.334, -0.033, 25.426]], "atoms": "O 0.00 0.00 0.00; Ru -0.06 1.65 -1.04; Ru 1.41 -0.83 -1.07; Ru -1.47 -0.79 -1.07; O -0.51 -0.96 2.29; O -2.62 -0.81 0.68; O 0.51 2.73 0.64; Si -1.77 -1.77 1.70; O 2.90 -1.06 0.55; Ru -0.05 -0.05 -3.16; O 2.72 1.52 0.82; Ru 2.70 1.54 -1.12; Ru -0.06 -3.25 -0.83; Si 3.01 0.16 1.63; O 2.01 -0.27 2.79; Ru -2.88 1.56 -1.08; O -1.42 -3.09 0.75; Si 0.62 -0.77 3.41; O 1.36 -3.31 0.68; O -1.29 2.47 2.64; Si -0.43 3.51 1.74; Ru 1.28 2.30 -3.14; Ru 2.64 -0.03 -3.16; Ru -1.42 2.30 -3.11; Ru 1.23 3.79 -1.08; Ru 1.26 -2.39 -3.14; Ru -1.39 -2.37 -3.11; Ru -2.76 -0.03 -3.14; Ru 3.96 -0.84 -1.16; Ru 2.58 -3.15 -1.13; Ru -4.04 -0.83 -1.09; Ru -2.67 -3.18 -1.08; Ru -1.45 3.92 -1.08; O -2.56 -2.22 3.02; O -4.31 1.36 0.63; O 0.32 0.35 4.54; O 0.81 -2.21 4.11; O 4.47 0.35 2.27; Si -2.63 2.47 3.54; O -2.96 0.96 4.00; O 0.62 4.23 2.74; O 2.00 2.42 4.07; Ru -0.07 1.52 -5.27; Ru 1.28 -0.83 -5.28; Ru -1.41 -0.83 -5.27; Si 1.29 1.48 5.20; O -3.88 3.03 2.68; Si 2.02 3.93 3.47; Ru 3.99 -2.39 -3.16; Ru -4.13 2.31 -3.16; Ru -5.42 1.47 -1.15; Si -4.97 2.46 1.65; O 5.36 -2.57 0.87; Ru 2.64 1.52 -5.29; Si 0.13 -3.07 5.29; Ru -2.77 1.52 -5.28; Ru -0.07 -3.17 -5.27; Ru 5.38 -0.05 -3.13; Ru -5.46 -0.06 -3.16; Si -3.63 0.23 5.27; O -2.48 3.36 4.89; Si 5.39 0.10 3.56; O -0.52 -4.42 4.71; O -4.31 -1.12 4.71; O -1.04 -2.23 6.01; O 0.30 2.35 6.12; Ru 1.29 3.86 -5.26; O 2.46 0.85 6.12; Ru 4.00 -0.82 -5.26; Ru -1.42 3.85 -5.26; Ru 2.63 -3.16 -5.27; O 5.07 -1.34 4.17; Ru -2.76 -3.17 -5.26; Ru -4.12 -0.83 -5.27; O -2.50 -0.09 6.36; O -6.21 1.79 2.44; O 1.28 -3.39 6.36; Si -1.55 -1.15 7.08; O 3.52 -1.54 6.29; Ru -0.07 -0.06 -7.39; Si 4.72 -2.22 5.46; O -0.33 -0.31 7.71; O -4.71 1.18 6.02; Ru 6.69 -2.38 -3.13; Ru -5.49 1.52 -5.27; Si 3.17 -0.20 7.12; Ru 1.27 2.28 -7.41; Ru -6.84 2.32 -3.10; Ru 2.64 -0.06 -7.41; Ru -1.43 2.29 -7.40; Ru 1.28 -2.41 -7.41; Ru -2.78 -0.06 -7.41; Ru -1.43 -2.41 -7.40; Si 0.04 3.52 7.18; O 2.17 -0.54 8.35; O -3.26 2.83 7.59; Ru 3.98 -2.40 -7.40; Ru -4.13 2.28 -7.40; O -2.34 -1.93 8.25; Si -4.73 2.41 7.07; O 1.47 3.97 7.78; Si 0.69 -0.23 8.94; O 4.54 0.37 7.74; O -0.84 3.04 8.42; O 6.04 -2.31 6.40; Ru 5.34 -0.06 -7.40; Ru -5.48 -0.06 -7.41; Si -2.34 2.75 8.92; Ru 1.28 -0.85 -9.53; Ru -0.09 1.49 -9.53; Ru -1.44 -0.86 -9.54; O 0.65 1.16 9.76; Si -3.81 -1.96 8.92; Ru 2.62 1.48 -9.53; Ru -2.78 1.49 -9.54; Ru -0.09 -3.20 -9.54; O -2.45 1.35 9.71; O 0.35 -1.39 10.06; Ru 6.69 -2.40 -7.40; O -5.53 2.08 8.43; Ru -6.84 2.28 -7.41; Ru 3.98 -0.85 -9.54; Ru 1.26 3.83 -9.56; Ru -1.43 3.83 -9.55; Ru 2.62 -3.21 -9.54; Ru -4.13 -0.86 -9.55; Ru -2.78 -3.20 -9.55; O -4.09 -0.68 9.86; O 2.75 2.91 10.08; O -0.80 -4.08 10.04; Ru -5.48 1.49 -9.55; O 4.08 -3.11 10.02; O 5.62 -0.92 9.92; Si -6.99 1.79 9.02; Ru -0.09 -0.07 -11.66; Ru 0.29 1.40 11.68; Ru -1.04 -0.92 11.71; Ru 1.55 -0.97 11.77; Ru 1.25 2.24 -11.67; Ru 1.26 -2.44 -11.65; Ru 2.63 -0.10 -11.68; Ru -1.43 2.25 -11.70; Ru -2.78 -0.09 -11.67; Ru -2.44 1.40 11.69; Ru -1.43 -2.44 -11.70; Ru 0.26 -3.26 11.67; Ru 2.94 1.46 11.74; Ru -2.54 -3.25 11.61; Ru -1.21 3.78 11.70; Ru -3.82 -0.88 11.75; Ru 1.62 3.74 11.70; Ru 2.96 -3.27 11.71; Ru 4.35 -0.90 11.70; Ru 3.95 -2.43 -11.67; Ru -4.14 2.24 -11.70; Ru 5.33 -0.10 -11.69; Ru -5.49 -0.10 -11.65; Ru -5.21 1.39 11.73; Ru 6.67 -2.42 -11.71; Ru -6.86 2.27 -11.69"}, "notes_on_the_results": {"doubts": ["A form that counts at the interface moves three or more of the host's atoms by over 0.6 Å in this narrow cell, so its energy may depend on the coverage. "]}, "run_times": ["relaxations with the learned potential PET-MAD, which propose the guest's sites, 3 runs (96 to 159 atoms): 58 to 970 s each on 16 vCPUs (AMD EPYC, Intel Xeon).", "r²SCAN relaxation, 5 runs (96 to 159 atoms): 108 to 465 s each on 8 vCPUs (AMD EPYC).", "r²SCAN single point, with a search for lower electronic states, in the DFT code (96 atoms): 428 s on 16 vCPUs (AMD EPYC).", "r²SCAN single point, with a search for lower electronic states, in the DFT code (97 atoms): 39 s on one H100.", "r²SCAN single point, with a search for lower electronic states, in the DFT code, 11 runs (96 to 160 atoms): 32 to 93 s each on one H200.", "PBEsol stresses of the perfect crystal, for its lattice, in the DFT code (2 atoms): 13 s on 16 vCPUs (AMD EPYC).", "PBEsol single point, with a search for lower electronic states, in the DFT code, 2 runs (96 to 97 atoms): 361 to 550 s each on 8 vCPUs (AMD EPYC).", "RPBE stresses of the perfect crystal, for its lattice, in the DFT code (2 atoms): 13 s on 16 vCPUs (AMD EPYC).", "RPBE single point, with a search for lower electronic states, in the DFT code, 2 runs (96 to 97 atoms): 391 to 549 s each on 8 vCPUs (AMD EPYC).", "r²SCAN relaxation, 9 runs (159 to 160 atoms): 376 to 1,129 s each on 16 vCPUs (AMD EPYC, Intel Xeon).", "r²SCAN relaxation, 17 runs (159 to 160 atoms): 19 to 53 s each on one H200.", "PBEsol single point, with a search for lower electronic states, in the DFT code, 5 runs (159 to 160 atoms): 23 to 48 s each on one H200.", "RPBE single point, with a search for lower electronic states, in the DFT code, 4 runs (159 to 160 atoms): 26 to 42 s each on one H200.", "RPBE single point, with a search for lower electronic states, in the DFT code (159 atoms): 30 s on one H100."]}